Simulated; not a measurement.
{"title": "The residual resistivity of Mo3Al (A15) with Mo on sites of Al, 3.1 for each 100 of all its sites, which is 12% of its Al sites", "composition, at.%": {"Al": 21.9, "Mo": 78.1}, "the perfect crystal": "Mo3Al (A15), Pm-3n (223)", "series": ["The residual resistivity of Mo3Al (A15) with Mo on sites of Al", "The residual resistivity of Mo3Al (A15) with defects, about 3 for each 100 of all the crystal's sites", "The residual resistivity of aluminides with the other element on sites of Al, about 3 for each 100 of all the crystal's sites"], "method": "The Kubo–Greenwood formula, summed by our own script on the levels and velocities of plane-wave PAW DFT in VASP 6.6.1, in r²SCAN, PBEsol and LDA, all on structures that PBEsol relaxed at 400 eV on 2×2×2 k-points. Each method has one self-consistent run on each cell, on 8 other inequivalent k-points, at 400 eV, with a Gaussian smearing of 0.1 eV and the PBE PAW datasets Al and Mo. The runs have no spin, and no moments were tried. A periodic cell conducts perfectly by itself, so each one's conductivity, as a mean over directions, was summed with an added scattering rate η of 0.1 to 0.5 eV (a Lorentzian's half width), and fitted to 1/(ρ + aη) + cη. The result is the cells' mean ρ, and the extrapolation is our own. The atoms are at rest, so it leaves out phonons, as well as grain boundaries, surfaces, spin–orbit coupling and localisation beyond the cell.", "structures found by": "Three supercells of different shapes each had 48 Al and 144 Mo sites. In each, 6 random Al atoms were replaced by Mo. Each cell was shaken and relaxed on the learned potential PET-MAD, and PBEsol then relaxed its atoms and its cell. The disorder is frozen in, and wasn't annealed. We didn't calculate whether the crystal would hold so much, or would hold it in this form, so a real film may instead have other defects, clusters or a second phase.", "our tests": "We compared about 680 of our results with about 3 defects for each 100 sites, in PBEsol, with the dilute limit by another method and program, which they needn't match exactly. In hosts with ample carriers, about 530 defects with no spin gave a median of 0.99 times that limit, with four fifths between 0.78 and 1.22 times, and all between 0.3 and 2.5. Another 70 weak scatterers, whose limit is under 5 µΩ·cm, gave 0.8 to 2.3 times, and 34 that were run with spin 0.2 to 1.9. In semimetals and other hosts with few carriers, 46 gave 0.1 to 3.3 times. That leaves out the cases that we call unresolved and ten whose guests lay in another place, and no larger amount was compared. The functionals share these errors, so their spread is no bound on them.", "lab check": "This method narrowly passed its lab check on crystals. r²SCAN (or PBEsol, for three with moments) was off by a factor of 1.32 on average, where our limit for passing is 1.35, against the measured residual resistivities of 21 crystals with 2 to 26% of vacancies or solutes. It gave 0.6 to 1.3 times the measured value, but 3.5 times for one nitride whose perfect crystal is unstable. It put in the right order all ten pairs that differ only in amount, and whose measured values differ by over 20%. None had interstitials or exchanged atoms, and none was of NiAl, TiN, Ru, Mo, Rh or Ir.", "results": {"r²SCAN": {"the residual resistivity, in µΩ·cm": 85.4, "the same from each cell alone, µΩ·cm": [81.0, 90.1, 85.0], "the same from η of 0.2 to 0.6 eV, µΩ·cm": 89.6, "the same for the perfect crystal, which should give zero, µΩ·cm": 5.1, "states at the Fermi level, per eV and atom": 0.46, "the perfect crystal's states there": 0.4}, "PBEsol": {"the residual resistivity, in µΩ·cm": 87.0, "the same from each cell alone, µΩ·cm": [81.6, 91.8, 87.6], "the same from η of 0.2 to 0.6 eV, µΩ·cm": 91.4, "the same for the perfect crystal, which should give zero, µΩ·cm": 6.0, "states at the Fermi level, per eV and atom": 0.49, "the perfect crystal's states there": 0.4}, "LDA": {"the residual resistivity, in µΩ·cm": 87.3, "the same from each cell alone, µΩ·cm": [81.8, 92.1, 88.1], "the same from η of 0.2 to 0.6 eV, µΩ·cm": 91.7, "the same for the perfect crystal, which should give zero, µΩ·cm": 6.0, "states at the Fermi level, per eV and atom": 0.49, "the perfect crystal's states there": 0.4}}, "the methods' range, as % of their mean": 2, "the resistivity over the number of defects for each 100 of all the sites, µΩ·cm": {"r²SCAN": 27, "PBEsol": 28, "LDA": 28}, "the relaxed cells, in PBEsol": {"density, g/cm³": 9.02, "the perfect crystal's density, g/cm³": 8.84, "swelling over the perfect crystal with as many sites, % by volume (unsure by 0.5 points or more)": 0.7, "the largest principal strain of any cell against the perfect crystal, at equal volumes, % (unsure by up to 2 points)": 0.1, "rms move of the atoms from their sites, Å": 0.01, "shortest and typical distance from an atom of the first element to the nearest of the second, Å": {"Al–Al": [4.23, 4.24], "Al–Mo": [2.72, 2.74], "Mo–Mo": [2.43, 2.46]}}, "the first cell": {"vectors, Å": [[-0.001, -9.845, -9.844], [-0.001, -9.844, 9.843], [-14.746, -0.002, 0.0]], "atoms, Å": [["Al", -9.84, -14.77, -0.01], ["Al", -9.84, -9.85, -4.91], ["Al", -7.38, -7.38, -2.45], ["Al", -9.85, -9.84, 0.0], ["Al", -7.39, -7.38, 2.46], ["Al", -9.84, -9.84, 4.92], ["Al", -7.37, -7.39, 7.37], ["Al", -9.82, -4.92, -4.92], ["Al", -7.38, -12.3, 7.38], ["Al", -9.83, -4.93, 0.0], ["Al", -9.84, -4.93, 4.92], ["Al", -7.38, -12.31, -2.46], ["Al", -9.84, -9.85, 9.84], ["Al", -4.91, -14.78, 0.0], ["Al", -2.45, -12.32, 2.46], ["Al", -4.91, -9.85, -4.93], ["Al", -2.46, -7.39, -2.47], ["Al", -4.91, -9.84, 4.94], ["Al", -2.46, -17.23, -2.45], ["Al", -4.92, -4.92, -4.92], ["Al", -2.47, -12.3, 7.39], ["Al", -4.92, -4.91, -0.01], ["Al", -2.44, -12.29, -7.38], ["Al", -4.92, -14.77, -4.92], ["Al", -2.46, -12.31, -2.47], ["Al", -4.91, -9.84, 9.84], ["Al", -2.44, -7.39, -7.39], ["Al", 0.0, -14.77, -0.02], ["Al", -12.3, -12.3, 2.46], ["Al", -14.75, -9.86, -4.92], ["Al", -12.28, -7.39, -2.46], ["Al", -14.73, -9.85, 0.0], ["Al", -12.27, -7.38, 2.46], ["Al", -14.74, -9.83, 4.93], ["Al", -12.29, -17.23, -2.46], ["Al", -12.28, -12.3, 7.39], ["Al", -14.74, -4.92, 0.01], ["Al", -12.31, -12.31, -7.38], ["Al", -14.74, -14.76, -4.92], ["Al", -12.28, -12.31, -2.46], ["Al", -14.75, -19.69, 0.0], ["Al", -12.3, -17.23, 2.45], ["Mo", -7.37, -12.28, 2.46], ["Mo", -8.6, -14.77, 2.46], ["Mo", -6.16, -14.77, 2.46], ["Mo", -9.85, -12.31, 1.23], ["Mo", -9.85, -12.3, 3.69], ["Mo", -7.39, -11.07, -0.01], ["Mo", -7.37, -13.54, 0.0], ["Mo", -8.61, -9.84, -2.45], ["Mo", -6.14, -9.84, -2.47], ["Mo", -9.82, -7.39, -3.69], ["Mo", -9.83, -7.38, -1.23], ["Mo", -7.37, -6.16, -4.92], ["Mo", -7.38, -8.61, -4.92], ["Mo", -8.61, -9.84, 2.46], ["Mo", -6.14, -9.82, 2.47], ["Mo", -9.84, -7.38, 1.23], ["Mo", -9.84, -7.38, 3.69], ["Mo", -7.37, -6.15, 0.01], ["Mo", -7.39, -8.62, 0.0], ["Mo", -8.61, -9.84, 7.38], ["Mo", -6.14, -9.84, 7.38], ["Mo", -9.83, -7.38, 6.15], ["Mo", -9.83, -17.23, -1.23], ["Mo", -7.38, -6.15, 4.92], ["Mo", -7.38, -8.62, 4.92], ["Mo", -8.6, -4.93, -2.46], ["Mo", -6.15, -4.92, -2.46], ["Mo", -9.82, -12.3, 6.15], ["Mo", -9.82, -2.46, -1.23], ["Mo", -7.38, -11.07, 4.93], ["Mo", -7.38, -13.53, 4.92], ["Mo", -7.37, -2.49, 2.46], ["Mo", -8.61, -4.93, 2.46], ["Mo", -6.13, -4.94, 2.46], ["Mo", -9.85, -2.46, 1.23], ["Mo", -9.85, -12.31, -6.15], ["Mo", -7.38, -1.23, 0.0], ["Mo", -7.38, -3.69, -0.01], ["Mo", -8.61, -14.77, -2.47], ["Mo", -6.14, -14.77, -2.47], ["Mo", -9.83, -12.31, -3.69], ["Mo", -9.83, -12.31, -1.23], ["Mo", -7.38, -11.08, -4.93], ["Mo", -7.38, -13.54, -4.91], ["Mo", -7.37, -17.23, 2.46], ["Mo", -8.6, -9.85, -7.38], ["Mo", -6.16, -9.85, -7.39], ["Mo", -9.85, -17.23, 1.23], ["Mo", -9.85, -7.39, -6.15], ["Mo", -7.37, -16.01, 0.0], ["Mo", -7.38, -18.46, 0.0], ["Mo", -3.69, -14.77, 2.48], ["Mo", -1.22, -14.77, 2.45], ["Mo", -4.91, -12.32, 1.22], ["Mo", -4.91, -12.29, 3.69], ["Mo", -2.44, -11.07, 0.0], ["Mo", -2.47, -13.54, -0.01], ["Mo", -3.69, -9.85, -2.47], ["Mo", -1.23, -9.85, -2.45], ["Mo", -4.93, -7.4, -3.69], ["Mo", -4.91, -7.37, -1.23], ["Mo", -2.46, -6.15, -4.92], ["Mo", -2.44, -8.62, -4.92], ["Mo", -4.91, -9.85, 0.0], ["Mo", -2.46, -7.38, 2.46], ["Mo", -3.68, -9.86, 2.47], ["Mo", -1.23, -9.85, 2.45], ["Mo", -4.92, -7.37, 1.22], ["Mo", -4.91, -7.39, 3.69], ["Mo", -2.46, -6.15, 0.0], ["Mo", -2.44, -8.61, -0.01], ["Mo", -3.69, -9.84, 7.39], ["Mo", -1.23, -9.85, 7.39], ["Mo", -4.91, -7.38, 6.15], ["Mo", -4.92, -17.23, -1.23], ["Mo", -2.45, -6.16, 4.93], ["Mo", -2.45, -8.61, 4.94], ["Mo", -3.69, -4.92, -2.48], ["Mo", -1.23, -4.92, -2.45], ["Mo", -4.92, -12.3, 6.15], ["Mo", -4.93, -2.46, -1.23], ["Mo", -2.44, -11.07, 4.92], ["Mo", -2.46, -13.54, 4.92], ["Mo", -3.68, -4.9, 2.47], ["Mo", -1.23, -4.91, 2.47], ["Mo", -4.9, -2.46, 1.23], ["Mo", -4.9, -12.3, -6.15], ["Mo", -2.45, -1.23, 0.0], ["Mo", -2.46, -3.69, 0.01], ["Mo", -3.69, -14.77, -2.46], ["Mo", -1.23, -14.76, -2.46], ["Mo", -4.92, -12.3, -3.7], ["Mo", -4.92, -12.32, -1.23], ["Mo", -2.45, -11.08, -4.92], ["Mo", -2.45, -13.54, -4.93], ["Mo", -3.69, -9.85, -7.39], ["Mo", -1.22, -9.84, -7.39], ["Mo", -4.9, -17.23, 1.23], ["Mo", -4.9, -7.39, -6.16], ["Mo", -2.46, -16.0, 0.0], ["Mo", -2.45, -18.46, -0.01], ["Mo", -13.53, -14.77, 2.45], ["Mo", -11.06, -14.76, 2.47], ["Mo", -14.74, -12.32, 1.23], ["Mo", -14.74, -12.3, 3.7], ["Mo", -12.29, -11.08, -0.01], ["Mo", -12.29, -13.54, -0.01], ["Mo", -13.51, -9.85, -2.46], ["Mo", -11.06, -9.85, -2.46], ["Mo", -14.74, -7.4, -3.69], ["Mo", -0.01, -7.37, -1.23], ["Mo", -12.28, -6.15, -4.92], ["Mo", -12.3, -8.62, -4.92], ["Mo", -13.52, -9.83, 2.46], ["Mo", -11.07, -9.85, 2.46], ["Mo", -14.73, -7.38, 1.24], ["Mo", -14.73, -7.38, 3.69], ["Mo", -12.28, -6.15, 0.0], ["Mo", -12.29, -8.61, 0.0], ["Mo", -13.52, -9.84, 7.39], ["Mo", -11.06, -9.84, 7.38], ["Mo", -0.01, -7.38, 6.15], ["Mo", -14.75, -17.23, -1.23], ["Mo", -12.29, -6.15, 4.93], ["Mo", -12.29, -8.61, 4.93], ["Mo", 0.0, -14.77, 4.92], ["Mo", -13.52, -4.92, -2.45], ["Mo", -11.06, -4.92, -2.47], ["Mo", -14.75, -12.3, 6.15], ["Mo", -14.75, -2.47, -1.23], ["Mo", -12.3, -11.07, 4.93], ["Mo", -12.29, -13.54, 4.92], ["Mo", -13.52, -4.93, 2.46], ["Mo", -11.06, -4.91, 2.46], ["Mo", -14.74, -2.46, 1.23], ["Mo", -14.74, -12.31, -6.15], ["Mo", -12.29, -1.23, 0.0], ["Mo", -12.29, -3.69, 0.0], ["Mo", -13.52, -14.77, -2.46], ["Mo", -11.06, -14.77, -2.46], ["Mo", -14.74, -12.31, -3.69], ["Mo", -14.74, -12.32, -1.24], ["Mo", -12.29, -11.08, -4.92], ["Mo", -12.29, -13.54, -4.92], ["Mo", -13.52, -9.85, -7.39], ["Mo", -11.06, -9.85, -7.38], ["Mo", -14.75, -17.22, 1.22], ["Mo", -14.74, -7.4, -6.15], ["Mo", -12.29, -16.0, -0.01], ["Mo", -12.29, -18.46, -0.01]]}, "run_times": ["relaxations with the learned potential PET-MAD, and not DFT, 4 runs (192 atoms): 26 to 32 s each on 4 vCPUs (AMD EPYC).", "PBEsol relaxation, in VASP, 4 runs (192 atoms): 812 to 1,148 s each on 32 vCPUs (AMD EPYC, Intel Xeon).", "r²SCAN single point with optical matrix elements, in VASP, 6 runs (192 atoms): 1,149 to 2,622 s each on 32 vCPUs (AMD EPYC, Intel Xeon).", "PBEsol single point with optical matrix elements, in VASP, 6 runs (192 atoms): 1,030 to 1,854 s each on 32 vCPUs (AMD EPYC).", "LDA single point with optical matrix elements, in VASP, 6 runs (192 atoms): 914 to 1,495 s each on 32 vCPUs (AMD EPYC, Intel Xeon)."]}